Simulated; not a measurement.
{"formula": "Ba4Nb2WO12", "space_group": "R3m", "property": "lattice thermal conductivity", "of": {"temperature_K": 600}, "method": {"name": "the phonons' Boltzmann equation with three-phonon, four-phonon and isotope scattering, and wave-like tunnelling between branches, on forces from r²SCAN", "program": "The DFT code, phono3py 4.13 and FourPhonon 1.3, with our own scripts for the force constants", "known_error": "In our test of r²SCAN near 300 K on 7 crystals with such strongly damped phonons, it was typically a factor of 1.4 from the measured value, and mostly too low."}, "notes": ["The crystal is taken as perfectly ordered, and any mixing of its elements on one kind of site, as in a solid solution, would usually lower the conductivity, and greatly if their masses differ widely.", "The conductivity is a mean over directions, for the perfect lattice as it is at 0 K, whether or not that survives to this temperature.", "The force constants were fitted to the forces in 74 randomly displaced supercells, with Born charges found by perturbation theory with r²SCAN.", "The strongest bonds set the cubic forces' share, which says little of a loosely held atom.", "The carriers' medians are weighted by the heat that each mode carries, and that of the free path needn't be the product of the other two. These medians follow whichever modes still carry the heat, so more scattering can raise them.", "Branches are counted from the lowest at each wavevector.", "The phonons' mesh has 441 wavevectors, and a listed mode's share of the heat is that of all its equivalent wavevectors together. The modes nearest Γ also stand for the longer waves that the mesh misses, so their shares, and those of the lowest frequencies, depend on the mesh. The four-phonon rates are sampled at random, so the lifetime and share of a mode that is scattered mostly that way can be far off.", "Tunnelling between branches is in the conductivity, and is left out of the shares of the heat and of the medians.", "An element's sites are numbered in the order in which the structure lists them.", "Wavevectors q are in the reciprocal axes of the conventional cell.", "The values leave out spin–orbit coupling.", "The remaining notes are on the crystal's structure and ground state.", "In a wide-gap oxide of Ti, V, Nb, Ta, Mo or W, the gap in r²SCAN is typically 0 to 15% below the measured edge of absorption, by our tests."], "caution": "Some of these results are doubtful; see the notes after them.", "values": {"conductivity_W_per_m_K": 1.5, "conductivity_by_axis_W_per_m_K": {"a": 1.7, "b": 1.7, "c": 1.1}, "isotopically_pure_conductivity_W_per_m_K": 1.5, "conductivity_in_100_nm_grains_W_per_m_K": 1.4, "conductivity_by_axis_within_one_100_nm_grain_W_per_m_K": {"a": 1.6, "b": 1.6, "c": 1.0}, "frequency_below_which_heat_is_carried_in_100_nm_grains_cm-1": {"50%": 58, "90%": 324}, "percent_of_heat_by_the_lowest_three_branches_in_100_nm_grains": 58, "lattice_thermal_diffusivity_mm2_per_s": 0.55, "isochoric_heat_capacity_MJ_per_m3_K": 2.71, "heat_carriers": {"median_free_path_nm": 6.4, "median_speed_km_per_s": 2.6, "median_lifetime_ps": 2.0, "percent_of_heat_capacity_that_carries_half_the_heat": 0.55}, "frequency_below_which_heat_is_carried_cm-1": {"50%": 54, "90%": 310}, "percent_of_heat_by_frequency_cm-1": {"0 to 50": 36, "50 to 100": 36, "100 to 150": 6, "150 to 200": 7, "200 to 250": 1, "250 to 300": 3, "300 to 350": 4, "350 to 400": 3, "over 400": 4}, "percent_of_heat_by_branch": {"1": 19, "2": 17, "3": 26, "4": 3, "5": 3, "6": 1, "7 to 57": 30}, "modes_that_carry_the_most_heat": [{"branch": 3, "at": "q = (1/7, 0, 0)", "equivalent_wavevectors": 6, "frequency_cm-1": 54, "speed_km_per_s": 5.2, "lifetime_ps": 3.5, "percent_of_heat": 6.0}, {"branch": 3, "at": "q = (0, 0, 1/3)", "equivalent_wavevectors": 2, "frequency_cm-1": 20, "speed_km_per_s": 5.0, "lifetime_ps": 32, "percent_of_heat": 5.6}, {"branch": 3, "at": "q = (1/7, 0, 1/3)", "equivalent_wavevectors": 6, "frequency_cm-1": 58, "speed_km_per_s": 5.2, "lifetime_ps": 3.1, "percent_of_heat": 4.5}, {"branch": 3, "at": "q = (0, 1/7, 1/3)", "equivalent_wavevectors": 6, "frequency_cm-1": 54, "speed_km_per_s": 4.9, "lifetime_ps": 2.8, "percent_of_heat": 3.5}, {"branch": 1, "at": "q = (0, 1/7, 1/3)", "equivalent_wavevectors": 6, "frequency_cm-1": 31, "speed_km_per_s": 3.0, "lifetime_ps": 6.9, "percent_of_heat": 3.3}, {"branch": 1, "at": "q = (1/7, 0, 0)", "equivalent_wavevectors": 6, "frequency_cm-1": 27, "speed_km_per_s": 3.0, "lifetime_ps": 5.4, "percent_of_heat": 3.0}, {"branch": 1, "at": "q = (1/7, 0, 1/3)", "equivalent_wavevectors": 6, "frequency_cm-1": 28, "speed_km_per_s": 2.7, "lifetime_ps": 6.5, "percent_of_heat": 2.5}, {"branch": 1, "at": "q = (0, 1/7, 2/3)", "equivalent_wavevectors": 6, "frequency_cm-1": 37, "speed_km_per_s": 2.6, "lifetime_ps": 7.1, "percent_of_heat": 1.9}], "heat_capacity_weighted_anharmonic_linewidth_percent_of_frequency": 7.8, "cubic_forces_at_classical_thermal_displacements_percent_of_harmonic": 22, "four_phonon_percent_of_heat_carrying_phonons_scattering": 17, "tunnelling_percent_of_conductivity": 51}, "structure": {"cell": {"a": 5.785, "c": 28.143}, "sites": [["Ba", "3a", 0, 0, 0], ["Ba", "3a", 0, 0, 0.1532], ["Ba", "3a", 0, 0, 0.4232], ["Ba", "3a", 0, 0, 0.5792], ["Nb", "3a", 0, 0, 0.2898], ["Nb", "3a", 0, 0, 0.7127], ["W", "3a", 0, 0, 0.8678], ["O", "9b", 0.1631, 0.8369, 0.3277], ["O", "9b", 0.1637, 0.8363, 0.7428], ["O", "9b", 0.1645, 0.8355, 0.9141], ["O", "9b", 0.1753, 0.8247, 0.503]], "relaxed_in": "r²SCAN", "starting_structure": "a calculated one from the Materials Project"}, "ground_state": {"method": "r²SCAN", "program": "dft", "energy_above_hull_meV_per_atom": 0, "magnetic_order": "none"}, "notes_on_the_results": {"notes": ["The conductivity would be 11% higher without four-phonon scattering, and 1% lower in the relaxation-time approximation.", "Our own correction for the longest sound waves, which phono3py's mesh samples poorly, gives 5% of the conductivity.", "The grains' walls are taken to scatter every phonon. The conductivity in grains includes 0.75 W/(m K) of tunnelling, which was calculated again with the walls' scattering added to the modes' widths. The values by axis within one grain include tunnelling.", "Tunnelling isn't calculated again for the mean values without four-phonon scattering and with one isotope of each element, but is held at 0.75 W/(m K).", "By the fitted force constants, the lowest optical mode at Γ is 74 cm⁻¹, moving the atoms mostly perpendicular to c, with 57% of its kinetic energy on Ba (32% on Ba3 and 16% on Ba2) and 39% on O (27% on O3); and the lowest mode of the waves that double the cell, at q = (0, 0, 3/2), is 42 cm⁻¹, moving the atoms mostly perpendicular to c, with 41% of its kinetic energy on Ba (22% on Ba4 and 15% on Ba1), 22% on O, 21% on W and 17% on Nb (12% on Nb1). A mode can be low because its atoms are heavy, so these shares needn't show which atom is held most loosely.", "At 600 K its phonons are strongly damped. Heat then also shifts their frequencies, which is left out, and can change the value by a third or more.", "A separate calculation of its harmonic spectrum, by frozen waves, found no imaginary mode at its own wavevectors."]}, "run_times": {"this_property": ["Drawing of randomly displaced supercells: 3 s on 4 vCPUs (AMD EPYC).", "r²SCAN single point, 76 runs: from 9 s (57 atoms, 6 k-points) to 29 s (95 atoms, 6 k-points) on 16 vCPUs (AMD EPYC), summing to 23 min.", "r²SCAN single point, 2 runs (76 atoms, 3 k-points): 21 to 26 s each on 4 vCPUs (AMD EPYC).", "r²SCAN DFPT permittivity and Born charges with their ground state (19 atoms, 32 k-points, further k-points of its own for the field's response): 21 s on 16 vCPUs (AMD EPYC).", "phono3py and FourPhonon, phonon Boltzmann transport with three-phonon scattering and randomly sampled four-phonon processes, after a fit of force constants to given forces (19 atoms, 441 three-phonon q-points): 6.0 min on 16 vCPUs (AMD EPYC).", "Together these used 7.8 vCPU-hours."]}}